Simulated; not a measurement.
{"formula": "TlS", "space_group": "I4/mcm", "property": "the band gap in LAK, TASK, mTASK or HLE17, semilocal stand-ins for a hybrid", "method": {"name": "a meta-GGA made for gaps, starting from the crystal as relaxed in r²SCAN+rVV10", "program": "VASP 6.6.1", "settings": {"functional": "TASK"}, "run_in": "TASK", "in_general": "Each meta-GGA is self-consistent on the ground state's structure and magnetic order, without spin–orbit coupling. Against measured gaps, our mean signed errors for s–p semiconductors and for insulators over 4.5 eV were: TASK +0.1 and −0.5 eV, mTASK +0.4 and +0.5, LAK −0.2 and −2.4, HLE17 −0.3 and −1.7, and r²SCAN −0.6 and −2.5. All were low for oxides with empty d shells, and TASK averaged −0.7 in oxides and fluorides. VASP gives the levels, and our own scripts find the band edges. Any check in GPAW calls Libxc through a wrapper of our own for LAK and HLE17, and makes some of its PAW files afresh.", "caveats": ["With Tl, Pb or Bi, TASK's gaps lay 0.9 eV over the measured ones on average in our 15 tests, partly for want of spin–orbit coupling."]}, "notes": ["With Tl, Pb or Bi, TASK's gaps lay 0.9 eV over the measured ones on average in our 15 tests, partly for want of spin–orbit coupling."], "structure": {"cell": {"a": 7.761, "c": 6.855}, "sites": [["Tl", "4a", 0, 0, 0.25], ["Tl", "4b", 0, 0.5, 0.25], ["S", "8h", 0.1745, 0.6745, 0]], "relaxed_in": "r²SCAN+rVV10", "starting_structure": "a measured one from the Crystallography Open Database"}, "values": {"band_gap_in_TASK_in_eV": 1.01, "excess_of_the_least_direct_gap_over_the_band_gap_in_TASK_in_eV": 0.74}, "notes_on_the_results": {"notes": ["Band gap in TASK, by VASP, on the structure that r²SCAN+rVV10 gave: 1.01 eV, indirect, from the zone-boundary point k = (1, 0, 0) to a point near k = (0.5, 0.5, 0.25). The least direct gap is 1.75 eV, at a point near k = (0, 0, 0.83). Here k is in the reciprocal axes of the conventional cell.", "Band gap in r²SCAN+rVV10 itself, by our DFT code in the ground state: 0.60 eV, indirect, from the zone-boundary point k = (1, 0, 0) to a point near k = (0.5, 0.5, 0.26)."]}, "run_times": {"this_calculation": ["VASP, TASK ground state and band-edge search (8 atoms, 5×5×5 k-mesh): 2.1 min on 16 vCPUs (Intel Xeon)."]}}